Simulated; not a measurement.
{"formula": "NaPdAuO4", "space_group": "Imma", "property": "effective masses", "method": {"name": "r²SCAN without spin–orbit coupling or phonons, as the bare bands' conductivity masses, averaged over each edge's carriers at 300 K", "program": "The DFT code and BoltzTraP2 26.3.1"}, "notes": ["A carrier's mass is the harmonic mean over directions.", "The distance to the next band is the least at one k-point, among the states within 0.1 eV of the edge.", "Spin–orbit coupling on its heavy atoms can change the masses markedly.", "Coordinates of k are in the reciprocal axes of the conventional cell."], "caution": "Some of these results are doubtful; see the notes after them.", "values": {"electron_mass_mₑ": 5.8, "electron_masses_by_direction_mₑ": {"along b": 4.5, "along a": 5.1, "along c": 10}, "electron_density_of_states_mass_mₑ": 15, "effective_density_of_conduction_states_at_300_K_per_cm3": 1.5e+21, "conduction_bottom_at": "near k = (0.37, 0.23, 0)", "distance_to_the_next_conduction_band_eV": 0.19, "hole_mass_mₑ": 2.6, "hole_masses_by_direction_mₑ": {"along a": 1.2, "along c": 4.2, "along b": 9.6}, "hole_density_of_states_mass_mₑ": 6.6, "effective_density_of_valence_states_at_300_K_per_cm3": 4.3e+20, "valence_top_at": "zone-boundary point k = (0, 0.5, 0.5)", "distance_to_the_next_valence_band_eV": 0.06}, "structure": {"cell": {"a": 6.091, "b": 6.09, "c": 10.013}, "sites": [["Na", "4e", 0, 0.25, 0.5979], ["Pd", "4c", 0.25, 0.25, 0.25], ["Au", "4a", 0, 0, 0], ["O", "8h", 0, 0.0405, 0.2721], ["O", "8i", 0.2086, 0.25, 0.0499]], "relaxed_in": "r²SCAN", "starting_structure": "a calculated one from the Alexandria database"}, "ground_state": {"method": "r²SCAN", "program": "dft", "energy_above_hull_meV_per_atom": 87, "magnetic_order": "none"}, "notes_on_the_results": {"notes": ["The gap of these bands, 0.18 eV, is well under HSE06's with spin–orbit coupling, 1.42, so their edges may be other states than the real ones, or have other shapes.", "The remaining notes are on the crystal's structure and ground state.", "In r²SCAN, a gap as narrow as this crystal's is often half the real one, or less."], "on_the_method": {"known_error": "We have no test on bands as narrow as its electrons', whose masses depend strongly on the functional, and whose real carriers often hop as small polarons."}}, "run_times": {"this_property": ["r²SCAN single point with band energies, 2 runs (14 atoms, 5×5×5 k-mesh): 11 s (bands at 2 k-points) and 33 s (bands at 58 k-points) on 4 vCPUs (Intel Xeon).", "r²SCAN single point with band energies, 5 runs (14 atoms, 5×5×5 k-mesh): from 12 s (bands at 261 k-points) to 19 s (bands at 283 k-points) on 16 vCPUs (Intel Xeon), summing to 79 s.", "BoltzTraP2, band interpolation and Boltzmann transport (14 atoms, 4 bands, 817 irreducible k-points): 30 s on 4 vCPUs (AMD EPYC).", "Together these used 26 vCPU-minutes."]}}